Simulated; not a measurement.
{"material": "amorphous Sc₀.₈Ba₀.₂O₁.₄ on InSb", "family": "amorphous insulators on silicon, germanium and other cubic channels", "design": {"channel": "InSb", "host": "Sc", "guest": "Ba", "share": 0.2, "nitrogen": 0}, "what": "one periodic stack of amorphous Sc₀.₈Ba₀.₂O₁.₄ and InSb(001), with two interfaces", "formula": "Ba15In48Sc60O117Sb40", "method": "A stack is periodic, with two abrupt interfaces on InSb(001), and has no native oxide, interlayer, hydrogen or fixed charge. Both of the channel's faces end in In. The insulator has just enough extra anions to take the electrons of the faces' cut bonds. The insulator was melted and quenched between the faces by the learned potential PET-MAD, with every mass set to 25 u, under restraints that keep the channel whole, its back bonds free of anions, the anions apart and the film unpolarised. Then r²SCAN relaxed it for up to about eight steps at one k-point, with the channel's inner planes held, and lined up the two sides by the potentials at their atoms. The insulator's edges are medians over 6 cells of the glass alone, which PET-MAD quenched and r²SCAN relaxed. They are from PBE0 with 1/ε∞ of exact exchange, in one snapshot of PET-MAD's zero-point and 300 K vibrations. The channel's edges are HSE06's at r²SCAN's lattice, with the valence edge raised as spin–orbit coupling raises r²SCAN's. The code is our DFT code, but for the channel's lattice and spin–orbit shift and the glass's ε∞, which are VASP's.", "check_against_measurements": {"summary": "This method failed its check, against internal photoemission from one group on 12 channels and photoemission from seven groups on silicon. Between channels, a change in the insulator's conduction edge over the channel's valence edge was 0.68 eV off (root mean square), where 0.5 was allowed and predicting no change gives 0.70. A change of insulator was 0.69 eV off for electrons, against 0.64, and 0.87 for holes, against 0.92. Without silica, both were about twice as far off as predicting no change. Against internal photoemission, the conduction edges of insulators other than silica lay 0.5 eV too low on silicon, on average, and 0.5 eV too high on germanium. Barriers for holes were 0.7 eV too high on average, and Al₂O₃'s and HfO₂'s on silicon 0.9 to 2.3 eV too high. Nine of the alloy channels weren't compared, SiGe among them. The channel's gap, which the barrier for electrons subtracts, is unchecked, as are the density, the permittivity and the bonds.", "properties": {}}, "caveats": ["The potential feels no long-range field, and it sets where the ions near the interface end up, and so the interface's dipole. Melting eight pairs again in r²SCAN moved their mean barriers by up to 0.7 eV, and the standard errors leave that out.", "A stack has a gap if r²SCAN gives it over 0.3 eV at its one k-point. The others are averaged in, and the mean is unsound if they are the majority.", "By our own rule, a cell is partly crystallised if its cations' strongest Bragg peak is over half a perfect crystal's. Glassy ones have 0.15 to 0.4 of it, and some lie between.", "The hybrid's gaps of these glasses can miss those of real films by about 2 eV either way. Silica's is 9.9 eV against a measured 8.9 (Afanas'ev and Stesmans, 2000)."], "caution": "Some of these results are doubtful; see the notes after them.", "this_stack": {"electron_barrier_ev": 3.552, "hole_barrier_ev": 2.04, "r2scan_gap_at_one_k_point_ev": 0.827}, "mean_of_all_stacks": {"electron_barrier_ev": 3.258, "hole_barrier_ev": 2.333, "percent_with_a_gap": 80.0}, "partly_crystallised": false, "strongest_bragg_peak_of_the_cations": 0.173, "mean_atom_of_the_channel_faces": {"bonds_to_insulator_anions": 2.062, "bonds_to_insulator_cations": 0.312, "bonds_along_the_face": 0.125, "share_with_under_four_bonds": 0.062}, "largest_force_left_ev_angstrom": 1.349, "quench_ps": 13.8, "structure_from_learned_potential": {"lattice_angstrom": [[13.113, 0.0, 0.0], [0.0, 13.113, 0.0], [0.0, 0.0, 37.963]], "sites_fractional": [["In", 0.0597, 0.082, 0.4365], ["In", 0.2328, 0.2154, 0.4248], ["In", 0.995, 0.476, 0.4257], ["In", 0.2657, 0.8184, 0.4461], ["In", 0.4878, 0.9631, 0.4401], ["In", 0.7792, 0.2826, 0.4168], ["In", 0.5552, 0.5438, 0.438], ["In", 0.7764, 0.758, 0.4358], ["Sb", 0.1409, 0.375, 0.3855], ["Sb", 0.3858, 0.1059, 0.3875], ["Sb", 0.119, 0.8902, 0.3962], ["Sb", 0.38, 0.6406, 0.3968], ["Sb", 0.6172, 0.3882, 0.3855], ["Sb", 0.891, 0.1244, 0.388], ["Sb", 0.6411, 0.8811, 0.3923], ["Sb", 0.8786, 0.6241, 0.3878], ["In", 0.0058, 0.2547, 0.3446], ["In", 0.248, 0.9958, 0.3463], ["In", 0.0054, 0.7537, 0.3476], ["In", 0.2696, 0.5155, 0.3474], ["In", 0.4949, 0.2463, 0.3454], ["In", 0.7554, 0.0049, 0.3459], ["In", 0.5053, 0.7526, 0.349], ["In", 0.7517, 0.5053, 0.344], ["Sb", 0.125, 0.125, 0.3022], ["Sb", 0.375, 0.375, 0.3022], ["Sb", 0.125, 0.625, 0.3022], ["Sb", 0.375, 0.875, 0.3022], ["Sb", 0.625, 0.125, 0.3022], ["Sb", 0.875, 0.375, 0.3022], ["Sb", 0.625, 0.625, 0.3022], ["Sb", 0.875, 0.875, 0.3022], ["In", 0.0, 0.0, 0.2591], ["In", 0.25, 0.25, 0.2591], ["In", 0.0, 0.5, 0.2591], ["In", 0.25, 0.75, 0.2591], ["In", 0.5, 0.0, 0.2591], ["In", 0.75, 0.25, 0.2591], ["In", 0.5, 0.5, 0.2591], ["In", 0.75, 0.75, 0.2591], ["Sb", 0.125, 0.375, 0.2159], ["Sb", 0.375, 0.125, 0.2159], ["Sb", 0.125, 0.875, 0.2159], ["Sb", 0.375, 0.625, 0.2159], ["Sb", 0.625, 0.375, 0.2159], ["Sb", 0.875, 0.125, 0.2159], ["Sb", 0.625, 0.875, 0.2159], ["Sb", 0.875, 0.625, 0.2159], ["In", 0.0, 0.25, 0.1727], ["In", 0.25, 0.0, 0.1727], ["In", 0.0, 0.75, 0.1727], ["In", 0.25, 0.5, 0.1727], ["In", 0.5, 0.25, 0.1727], ["In", 0.75, 0.0, 0.1727], ["In", 0.5, 0.75, 0.1727], ["In", 0.75, 0.5, 0.1727], ["Sb", 0.125, 0.125, 0.1295], ["Sb", 0.375, 0.375, 0.1295], ["Sb", 0.125, 0.625, 0.1295], ["Sb", 0.375, 0.875, 0.1295], ["Sb", 0.625, 0.125, 0.1295], ["Sb", 0.875, 0.375, 0.1295], ["Sb", 0.625, 0.625, 0.1295], ["Sb", 0.875, 0.875, 0.1295], ["In", 0.9994, 0.0026, 0.0873], ["In", 0.245, 0.2556, 0.0837], ["In", 0.0043, 0.4965, 0.0834], ["In", 0.2521, 0.7494, 0.0857], ["In", 0.498, 0.0033, 0.0829], ["In", 0.7453, 0.254, 0.0866], ["In", 0.4932, 0.5055, 0.0882], ["In", 0.7501, 0.7507, 0.085], ["Sb", 0.1151, 0.3659, 0.0365], ["Sb", 0.3759, 0.1386, 0.0381], ["Sb", 0.1325, 0.8878, 0.0446], ["Sb", 0.3707, 0.618, 0.0419], ["Sb", 0.6143, 0.3821, 0.0442], ["Sb", 0.8767, 0.1311, 0.0423], ["Sb", 0.6186, 0.8646, 0.0375], ["Sb", 0.888, 0.6391, 0.0399], ["In", 0.007, 0.2182, 0.9883], ["In", 0.2251, 0.0344, 0.9982], ["In", 0.0074, 0.7815, 0.9971], ["In", 0.255, 0.4845, 0.9956], ["In", 0.4657, 0.3008, 0.996], ["In", 0.8016, 0.9505, 0.0113], ["In", 0.5028, 0.7177, 0.9936], ["In", 0.7208, 0.539, 0.0095], ["Sc", 0.7795, 0.1363, 0.7218], ["O", 0.1, 0.7698, 0.9528], ["O", 0.6232, 0.625, 0.9744], ["O", 0.3818, 0.9712, 0.7361], ["O", 0.9094, 0.3955, 0.6753], ["Sc", 0.1182, 0.1963, 0.5992], ["Sc", 0.6806, 0.9532, 0.6727], ["O", 0.9335, 0.4121, 0.6026], ["O", 0.2032, 0.8123, 0.7318], ["O", 0.0315, 0.5664, 0.4664], ["Ba", 0.523, 0.2882, 0.4787], ["O", 0.8206, 0.3123, 0.5336], ["O", 0.707, 0.7118, 0.5394], ["O", 0.7562, 0.8168, 0.6735], ["O", 0.4905, 0.0928, 0.4738], ["Ba", 0.2337, 0.1494, 0.7459], ["O", 0.8938, 0.8689, 0.5846], ["O", 0.7743, 0.5188, 0.897], ["Sc", 0.0676, 0.0778, 0.5297], ["O", 0.266, 0.5071, 0.5936], ["O", 0.2448, 0.9513, 0.9528], ["Sc", 0.9946, 0.2436, 0.9087], ["O", 0.2752, 0.472, 0.6754], ["Sc", 0.5101, 0.013, 0.6021], ["Sc", 0.8067, 0.4288, 0.6394], ["O", 0.9055, 0.1628, 0.6893], ["O", 0.2789, 0.186, 0.5867], ["O", 0.8389, 0.2556, 0.7499], ["Sc", 0.1811, 0.6796, 0.7582], ["Sc", 0.5649, 0.1954, 0.6656], ["O", 0.4596, 0.4849, 0.7168], ["O", 0.3451, 0.7045, 0.6304], ["O", 0.3897, 0.408, 0.7753], ["Sc", 0.2546, 0.8215, 0.621], ["Ba", 0.3702, 0.5743, 0.906], ["O", 0.4338, 0.1847, 0.7714], ["O", 0.9854, 0.1998, 0.6266], ["O", 0.0825, 0.2902, 0.6869], ["O", 0.3616, 0.0056, 0.6147], ["Sc", 0.568, 0.765, 0.7261], ["Sc", 0.0371, 0.6623, 0.6859], ["O", 0.7556, 0.4554, 0.9632], ["O", 0.2391, 0.7555, 0.8974], ["O", 0.498, 0.5979, 0.4882], ["Sc", 0.2314, 0.5723, 0.6386], ["Ba", 0.4438, 0.0827, 0.84], ["Sc", 0.5213, 0.7452, 0.4779], ["Sc", 0.7576, 0.3897, 0.7675], ["O", 0.7983, 0.9773, 0.7177], ["Sc", 0.8968, 0.2753, 0.5768], ["O", 0.6197, 0.706, 0.6215], ["Ba", 0.9673, 0.622, 0.5984], ["O", 0.4036, 0.7499, 0.9542], ["Sc", 0.3043, 0.3564, 0.59], ["Sc", 0.7899, 0.3888, 0.4887], ["O", 0.2139, 0.0712, 0.5212], ["O", 0.6123, 0.5237, 0.5531], ["Sc", 0.1248, 0.6402, 0.9224], ["O", 0.4112, 0.0217, 0.5386], ["Sc", 0.6618, 0.5361, 0.9312], ["Sc", 0.5428, 0.3219, 0.9054], ["Sc", 0.5033, 0.0729, 0.7456], ["O", 0.5806, 0.9266, 0.7153], ["O", 0.3633, 0.3089, 0.6379], ["Sc", 0.4668, 0.3189, 0.7435], ["O", 0.7825, 0.9321, 0.5302], ["O", 0.9979, 0.815, 0.7021], ["O", 0.1137, 0.8002, 0.5965], ["Sc", 0.6487, 0.8491, 0.5324], ["O", 0.8178, 0.538, 0.5058], ["Sc", 0.6767, 0.6269, 0.5825], ["Sc", 0.307, 0.4759, 0.7331], ["O", 0.6994, 0.1322, 0.6752], ["O", 0.3395, 0.9034, 0.8244], ["O", 0.604, 0.1773, 0.529], ["O", 0.0312, 0.211, 0.5553], ["O", 0.8794, 0.382, 0.4448], ["Sc", 0.7398, 0.6586, 0.6588], ["O", 0.1716, 0.7162, 0.6627], ["O", 0.5434, 0.4752, 0.9104], ["Sc", 0.9053, 0.8416, 0.5295], ["O", 0.6051, 0.6518, 0.6929], ["Ba", 0.4145, 0.5711, 0.5546], ["Sc", 0.8895, 0.4599, 0.9324], ["Sc", 0.2741, 0.0368, 0.57], ["O", 0.5151, 0.1579, 0.6168], ["O", 0.0793, 0.5387, 0.6479], ["O", 0.7712, 0.2879, 0.6197], ["O", 0.4794, 0.5333, 0.6357], ["O", 0.4295, 0.804, 0.4433], ["O", 0.0258, 0.1384, 0.8735], ["Sc", 0.7824, 0.9788, 0.5848], ["Sc", 0.3484, 0.1523, 0.6345], ["Sc", 0.136, 0.8017, 0.541], ["O", 0.9055, 0.8905, 0.9782], ["O", 0.1372, 0.1411, 0.9703], ["O", 0.6559, 0.0986, 0.7501], ["Ba", 0.4962, 0.5645, 0.7912], ["O", 0.2783, 0.1244, 0.8686], ["O", 0.2732, 0.8706, 0.5648], ["O", 0.2031, 0.5234, 0.7747], ["Sc", 0.4312, 0.4263, 0.6663], ["O", 0.004, 0.7114, 0.535], ["O", 0.3516, 0.5335, 0.8392], ["Sc", 0.2643, 0.8058, 0.946], ["Sc", 0.3355, 0.0963, 0.4908], ["O", 0.2402, 0.7837, 0.5006], ["O", 0.0503, 0.6163, 0.7377], ["O", 0.4385, 0.2703, 0.8744], ["O", 0.3527, 0.3821, 0.9703], ["O", 0.8332, 0.1172, 0.581], ["Sc", 0.9346, 0.6318, 0.4951], ["O", 0.7836, 0.5726, 0.6124], ["O", 0.3343, 0.9539, 0.4712], ["O", 0.9004, 0.4546, 0.7541], ["Sc", 0.2119, 0.5666, 0.828], ["Ba", 0.3034, 0.3223, 0.8276], ["Sc", 0.6791, 0.9413, 0.7561], ["Sc", 0.0649, 0.4499, 0.8788], ["Sc", 0.9502, 0.3231, 0.7195], ["O", 0.6875, 0.5327, 0.7558], ["O", 0.553, 0.3385, 0.6787], ["Sc", 0.4984, 0.6752, 0.6506], ["O", 0.4553, 0.1104, 0.6885], ["O", 0.7983, 0.9943, 0.6384], ["O", 0.4821, 0.7853, 0.528], ["O", 0.722, 0.2566, 0.4664], ["Ba", 0.28, 0.2235, 0.9249], ["O", 0.8706, 0.7684, 0.4803], ["O", 0.7284, 0.506, 0.6763], ["O", 0.9916, 0.0832, 0.485], ["O", 0.4689, 0.7459, 0.7656], ["Ba", 0.5978, 0.3178, 0.5753], ["Sc", 0.6662, 0.5776, 0.5063], ["O", 0.3224, 0.3165, 0.7145], ["O", 0.7758, 0.3699, 0.8178], ["Sc", 0.6179, 0.4831, 0.7113], ["O", 0.6475, 0.453, 0.476], ["O", 0.9182, 0.3651, 0.8853], ["Sc", 0.0523, 0.132, 0.6743], ["O", 0.4158, 0.3756, 0.5574], ["O", 0.1225, 0.04, 0.586], ["O", 0.1253, 0.3257, 0.8991], ["Sc", 0.0501, 0.4759, 0.7707], ["Ba", 0.8319, 0.6482, 0.7411], ["Sc", 0.8882, 0.8968, 0.6805], ["Sc", 0.3586, 0.8703, 0.5209], ["O", 0.6928, 0.7929, 0.7562], ["O", 0.6155, 0.3532, 0.7467], ["O", 0.1938, 0.7123, 0.8119], ["O", 0.6193, 0.9628, 0.5676], ["O", 0.0658, 0.3363, 0.7558], ["Ba", 0.8054, 0.1292, 0.5055], ["O", 0.1601, 0.3355, 0.6188], ["O", 0.545, 0.253, 0.9525], ["O", 0.4471, 0.788, 0.6883], ["Ba", 0.7499, 0.2426, 0.9577], ["O", 0.2941, 0.63, 0.7263], ["Sc", 0.1499, 0.0815, 0.8482], ["O", 0.0393, 0.9176, 0.5352], ["Sc", 0.7738, 0.3906, 0.8672], ["O", 0.5915, 0.9069, 0.4878], ["O", 0.1498, 0.1656, 0.8055], ["O", 0.1263, 0.9315, 0.8589], ["O", 0.93, 0.1436, 0.9439], ["O", 0.3191, 0.2308, 0.4697], ["O", 0.2238, 0.5848, 0.955], ["Ba", 0.0386, 0.9781, 0.9254], ["O", 0.1034, 0.0426, 0.7132], ["O", 0.5341, 0.9685, 0.7861], ["Sc", 0.0278, 0.9259, 0.6018], ["Sc", 0.2257, 0.8281, 0.8483], ["Sc", 0.4277, 0.9457, 0.684], ["O", 0.6907, 0.2952, 0.8951], ["O", 0.9447, 0.3386, 0.9566], ["O", 0.8962, 0.6575, 0.6683], ["Sc", 0.2966, 0.7506, 0.6949], ["Sc", 0.2283, 0.3145, 0.6714], ["O", 0.0204, 0.964, 0.6531], ["O", 0.21, 0.1587, 0.6566], ["O", 0.1738, 0.5567, 0.8802], ["Sc", 0.4106, 0.8795, 0.7785], ["O", 0.0038, 0.5465, 0.9191], ["O", 0.074, 0.4566, 0.8255], ["Sc", 0.5531, 0.0462, 0.5187], ["Sc", 0.0307, 0.3893, 0.6426], ["O", 0.273, 0.8959, 0.6683], ["Sc", 0.8309, 0.1541, 0.6398], ["Ba", 0.976, 0.2559, 0.8101], ["O", 0.6543, 0.6769, 0.459], ["Sc", 0.1256, 0.9048, 0.6963], ["O", 0.5497, 0.9486, 0.6457]]}, "structure_after_r2scan": {"lattice_angstrom": [[13.113, 0.0, 0.0], [0.0, 13.113, 0.0], [0.0, 0.0, 37.963]], "sites_fractional": [["In", 0.0483, 0.0859, 0.4407], ["In", 0.2252, 0.2126, 0.4297], ["In", 0.9829, 0.4734, 0.429], ["In", 0.249, 0.829, 0.4497], ["In", 0.4917, 0.9751, 0.4453], ["In", 0.7701, 0.2772, 0.4237], ["In", 0.5681, 0.5269, 0.4424], ["In", 0.7608, 0.7488, 0.4398], ["Sb", 0.1351, 0.3742, 0.3899], ["Sb", 0.38, 0.1085, 0.3904], ["Sb", 0.113, 0.8901, 0.396], ["Sb", 0.412, 0.6348, 0.3981], ["Sb", 0.6166, 0.3846, 0.3866], ["Sb", 0.8858, 0.1274, 0.3895], ["Sb", 0.638, 0.8836, 0.3968], ["Sb", 0.8713, 0.6231, 0.3898], ["In", 0.0051, 0.2546, 0.3455], ["In", 0.2475, 0.9956, 0.3473], ["In", 0.0017, 0.7509, 0.3486], ["In", 0.2554, 0.5093, 0.3477], ["In", 0.4922, 0.243, 0.3465], ["In", 0.7539, 0.0047, 0.3471], ["In", 0.5137, 0.7629, 0.3476], ["In", 0.7502, 0.5031, 0.3447], ["Sb", 0.125, 0.125, 0.3022], ["Sb", 0.375, 0.375, 0.3022], ["Sb", 0.125, 0.625, 0.3022], ["Sb", 0.375, 0.875, 0.3022], ["Sb", 0.625, 0.125, 0.3022], ["Sb", 0.875, 0.375, 0.3022], ["Sb", 0.625, 0.625, 0.3022], ["Sb", 0.875, 0.875, 0.3022], ["In", 0.0, 0.0, 0.2591], ["In", 0.25, 0.25, 0.2591], ["In", 0.0, 0.5, 0.2591], ["In", 0.25, 0.75, 0.2591], ["In", 0.5, 0.0, 0.2591], ["In", 0.75, 0.25, 0.2591], ["In", 0.5, 0.5, 0.2591], ["In", 0.75, 0.75, 0.2591], ["Sb", 0.125, 0.375, 0.2159], ["Sb", 0.375, 0.125, 0.2159], ["Sb", 0.125, 0.875, 0.2159], ["Sb", 0.375, 0.625, 0.2159], ["Sb", 0.625, 0.375, 0.2159], ["Sb", 0.875, 0.125, 0.2159], ["Sb", 0.625, 0.875, 0.2159], ["Sb", 0.875, 0.625, 0.2159], ["In", 0.0, 0.25, 0.1727], ["In", 0.25, 0.0, 0.1727], ["In", 0.0, 0.75, 0.1727], ["In", 0.25, 0.5, 0.1727], ["In", 0.5, 0.25, 0.1727], ["In", 0.75, 0.0, 0.1727], ["In", 0.5, 0.75, 0.1727], ["In", 0.75, 0.5, 0.1727], ["Sb", 0.125, 0.125, 0.1295], ["Sb", 0.375, 0.375, 0.1295], ["Sb", 0.125, 0.625, 0.1295], ["Sb", 0.375, 0.875, 0.1295], ["Sb", 0.625, 0.125, 0.1295], ["Sb", 0.875, 0.375, 0.1295], ["Sb", 0.625, 0.625, 0.1295], ["Sb", 0.875, 0.875, 0.1295], ["In", 0.0008, 0.9996, 0.0878], ["In", 0.2459, 0.2539, 0.0832], ["In", 0.0068, 0.4927, 0.0835], ["In", 0.2525, 0.7484, 0.0861], ["In", 0.5013, 0.0001, 0.0827], ["In", 0.7481, 0.2502, 0.0864], ["In", 0.4944, 0.5038, 0.0882], ["In", 0.7494, 0.7504, 0.0848], ["Sb", 0.1138, 0.3613, 0.0355], ["Sb", 0.3745, 0.1307, 0.0386], ["Sb", 0.1268, 0.8783, 0.0451], ["Sb", 0.3722, 0.6181, 0.0422], ["Sb", 0.6122, 0.3754, 0.0448], ["Sb", 0.8794, 0.1263, 0.0426], ["Sb", 0.6182, 0.8608, 0.036], ["Sb", 0.8844, 0.6312, 0.0409], ["In", 0.0077, 0.2024, 0.9864], ["In", 0.2272, 0.0178, 0.9987], ["In", 0.002, 0.7681, 0.9971], ["In", 0.2568, 0.4844, 0.9967], ["In", 0.4626, 0.2938, 0.9968], ["In", 0.8023, 0.9477, 0.0105], ["In", 0.5068, 0.7084, 0.9919], ["In", 0.7217, 0.5268, 0.0092], ["Sc", 0.7726, 0.118, 0.7281], ["O", 0.0866, 0.7522, 0.9519], ["O", 0.6255, 0.6129, 0.9742], ["O", 0.3747, 0.971, 0.7417], ["O", 0.8943, 0.3885, 0.6791], ["Sc", 0.1047, 0.1853, 0.6031], ["Sc", 0.6704, 0.9468, 0.681], ["O", 0.9101, 0.4028, 0.6081], ["O", 0.192, 0.8, 0.735], ["O", 0.0273, 0.5606, 0.4695], ["Ba", 0.5039, 0.2967, 0.4943], ["O", 0.8075, 0.3004, 0.5403], ["O", 0.6734, 0.6959, 0.5486], ["O", 0.7195, 0.7989, 0.685], ["O", 0.4851, 0.099, 0.4802], ["Ba", 0.2324, 0.1262, 0.747], ["O", 0.8764, 0.8534, 0.5866], ["O", 0.7674, 0.5013, 0.8963], ["Sc", 0.0561, 0.0692, 0.5332], ["O", 0.2554, 0.5038, 0.5965], ["O", 0.2415, 0.9192, 0.9574], ["Sc", 0.9864, 0.2238, 0.9069], ["O", 0.2654, 0.4674, 0.6742], ["Sc", 0.5047, 0.0125, 0.6107], ["Sc", 0.7865, 0.4165, 0.6448], ["O", 0.8971, 0.1566, 0.6948], ["O", 0.264, 0.1814, 0.588], ["O", 0.8294, 0.2394, 0.7556], ["Sc", 0.1696, 0.6635, 0.7592], ["Sc", 0.5713, 0.2091, 0.6746], ["O", 0.449, 0.4615, 0.7077], ["O", 0.3238, 0.6963, 0.6381], ["O", 0.3967, 0.4048, 0.7717], ["Sc", 0.2346, 0.8155, 0.6255], ["Ba", 0.3646, 0.554, 0.9057], ["O", 0.4268, 0.1827, 0.7782], ["O", 0.9734, 0.1735, 0.6308], ["O", 0.0694, 0.2889, 0.6878], ["O", 0.3552, 0.0099, 0.617], ["Sc", 0.5624, 0.7548, 0.7275], ["Sc", 0.0201, 0.6601, 0.6876], ["O", 0.7543, 0.4413, 0.9634], ["O", 0.2308, 0.735, 0.8984], ["O", 0.4755, 0.5766, 0.4851], ["Sc", 0.2102, 0.5696, 0.6404], ["Ba", 0.4328, 0.0525, 0.8501], ["Sc", 0.4946, 0.7244, 0.4776], ["Sc", 0.7377, 0.3677, 0.7675], ["O", 0.7821, 0.9611, 0.7228], ["Sc", 0.8803, 0.2613, 0.5835], ["O", 0.607, 0.7182, 0.626], ["Ba", 0.9319, 0.6201, 0.5987], ["O", 0.4077, 0.7294, 0.9518], ["Sc", 0.2807, 0.3509, 0.5896], ["Sc", 0.7864, 0.38, 0.4956], ["O", 0.2024, 0.0537, 0.5228], ["O", 0.5954, 0.5034, 0.5538], ["Sc", 0.1174, 0.6245, 0.9215], ["O", 0.3948, 0.015, 0.5405], ["Sc", 0.6583, 0.5199, 0.9312], ["Sc", 0.5398, 0.3039, 0.9066], ["Sc", 0.5043, 0.0691, 0.7541], ["O", 0.5665, 0.9195, 0.723], ["O", 0.3504, 0.3128, 0.6366], ["Sc", 0.4498, 0.2955, 0.7409], ["O", 0.7575, 0.9159, 0.5336], ["O", 0.9817, 0.7997, 0.7112], ["O", 0.098, 0.7931, 0.5986], ["Sc", 0.6233, 0.8336, 0.5364], ["O", 0.816, 0.5321, 0.5129], ["Sc", 0.6294, 0.6047, 0.5915], ["Sc", 0.3041, 0.4663, 0.7318], ["O", 0.693, 0.1188, 0.6812], ["O", 0.3306, 0.8834, 0.8275], ["O", 0.5871, 0.1691, 0.5402], ["O", 0.0155, 0.1984, 0.5599], ["O", 0.8727, 0.3771, 0.4501], ["Sc", 0.7184, 0.6577, 0.6619], ["O", 0.1496, 0.7186, 0.6668], ["O", 0.5399, 0.4568, 0.9113], ["Sc", 0.8887, 0.8358, 0.5322], ["O", 0.5789, 0.6346, 0.6927], ["Ba", 0.3968, 0.5567, 0.5515], ["Sc", 0.8836, 0.4409, 0.9307], ["Sc", 0.2627, 0.0282, 0.5734], ["O", 0.5062, 0.1561, 0.6278], ["O", 0.0566, 0.5408, 0.649], ["O", 0.7639, 0.268, 0.6259], ["O", 0.487, 0.5461, 0.6244], ["O", 0.3934, 0.7609, 0.4382], ["O", 0.0176, 0.1196, 0.8715], ["Sc", 0.7621, 0.9591, 0.5893], ["Sc", 0.3401, 0.157, 0.6343], ["Sc", 0.1207, 0.8004, 0.5446], ["O", 0.9038, 0.8804, 0.9787], ["O", 0.1411, 0.1259, 0.9714], ["O", 0.6571, 0.0823, 0.7606], ["Ba", 0.4941, 0.5598, 0.795], ["O", 0.266, 0.0935, 0.8768], ["O", 0.2641, 0.8621, 0.5699], ["O", 0.1942, 0.5058, 0.7741], ["Sc", 0.4298, 0.435, 0.6561], ["O", 0.9921, 0.7089, 0.5371], ["O", 0.3455, 0.5117, 0.8393], ["Sc", 0.2616, 0.7744, 0.9479], ["Sc", 0.3263, 0.0882, 0.4942], ["O", 0.2243, 0.7917, 0.5032], ["O", 0.0375, 0.5995, 0.7379], ["O", 0.4317, 0.2496, 0.8776], ["O", 0.3532, 0.381, 0.9714], ["O", 0.8176, 0.0967, 0.5865], ["Sc", 0.9289, 0.6258, 0.4979], ["O", 0.7482, 0.5575, 0.6172], ["O", 0.3447, 0.9433, 0.4717], ["O", 0.8815, 0.4381, 0.7581], ["Sc", 0.2047, 0.5446, 0.8276], ["Ba", 0.3167, 0.3032, 0.8235], ["Sc", 0.6715, 0.9243, 0.7625], ["Sc", 0.0579, 0.4322, 0.8783], ["Sc", 0.9342, 0.3084, 0.7221], ["O", 0.6592, 0.5038, 0.7567], ["O", 0.5663, 0.3598, 0.66], ["Sc", 0.4839, 0.6806, 0.6521], ["O", 0.4658, 0.141, 0.7043], ["O", 0.7819, 0.9699, 0.6429], ["O", 0.4593, 0.7618, 0.5279], ["O", 0.7158, 0.2501, 0.4731], ["Ba", 0.2731, 0.2193, 0.9252], ["O", 0.8537, 0.7575, 0.484], ["O", 0.7361, 0.5157, 0.6849], ["O", 0.9776, 0.0764, 0.4883], ["O", 0.4617, 0.7363, 0.7667], ["Ba", 0.5844, 0.3127, 0.5859], ["Sc", 0.6667, 0.5717, 0.5139], ["O", 0.2993, 0.3055, 0.7182], ["O", 0.7294, 0.3643, 0.8182], ["Sc", 0.6057, 0.4676, 0.7084], ["O", 0.649, 0.4472, 0.4813], ["O", 0.9103, 0.3469, 0.8832], ["Sc", 0.0436, 0.133, 0.6787], ["O", 0.396, 0.3633, 0.5573], ["O", 0.1127, 0.0286, 0.5895], ["O", 0.1149, 0.3069, 0.899], ["Sc", 0.0384, 0.4614, 0.7713], ["Ba", 0.8118, 0.623, 0.7453], ["Sc", 0.8727, 0.8506, 0.6804], ["Sc", 0.3479, 0.8638, 0.5255], ["O", 0.6801, 0.7735, 0.7615], ["O", 0.6062, 0.3164, 0.7314], ["O", 0.1841, 0.6912, 0.8132], ["O", 0.5963, 0.9488, 0.5723], ["O", 0.0505, 0.3208, 0.7571], ["Ba", 0.7916, 0.1189, 0.5124], ["O", 0.1394, 0.3308, 0.6196], ["O", 0.5429, 0.241, 0.9544], ["O", 0.4357, 0.785, 0.692], ["Ba", 0.7473, 0.2271, 0.9591], ["O", 0.2852, 0.6193, 0.7268], ["Sc", 0.1456, 0.0608, 0.8498], ["O", 0.02, 0.914, 0.5392], ["Sc", 0.7631, 0.3731, 0.8667], ["O", 0.564, 0.8961, 0.4912], ["O", 0.1576, 0.1501, 0.8081], ["O", 0.1166, 0.9107, 0.8597], ["O", 0.9317, 0.1233, 0.9441], ["O", 0.3079, 0.2256, 0.4756], ["O", 0.2235, 0.5877, 0.9566], ["Ba", 0.0436, 0.9565, 0.926], ["O", 0.0933, 0.0322, 0.714], ["O", 0.5255, 0.9559, 0.7934], ["Sc", 0.009, 0.9167, 0.6047], ["Sc", 0.2156, 0.8068, 0.8494], ["Sc", 0.4181, 0.9364, 0.6915], ["O", 0.6886, 0.2785, 0.8976], ["O", 0.9403, 0.3205, 0.9552], ["O", 0.8826, 0.6955, 0.6626], ["Sc", 0.2843, 0.7431, 0.6975], ["Sc", 0.217, 0.3126, 0.6732], ["O", 0.0026, 0.9272, 0.6563], ["O", 0.2027, 0.1583, 0.6586], ["O", 0.1694, 0.5356, 0.8809], ["Sc", 0.4054, 0.8687, 0.7819], ["O", 0.9974, 0.529, 0.9184], ["O", 0.0638, 0.4433, 0.8253], ["Sc", 0.5402, 0.0413, 0.5255], ["Sc", 0.0149, 0.39, 0.646], ["O", 0.2623, 0.8906, 0.6718], ["Sc", 0.8203, 0.1326, 0.6451], ["Ba", 0.9779, 0.2329, 0.8107], ["O", 0.6407, 0.669, 0.4648], ["Sc", 0.1064, 0.89, 0.6995], ["O", 0.5341, 0.9486, 0.6547]]}, "definitions": "The barrier for holes is the channel's valence edge less the insulator's, and that for electrons is the insulator's conduction edge less the channel's. By our own rule, the glass's valence edge passes over one filled level for every 20 anions, which in oxides usually puts it 0.2 to 0.7 eV under the highest, and with nitrogen can put it further. Its conduction edge passes over up to as many empty levels that are spread over fewer than ten atoms.", "notes_on_the_results": {"caveats": ["The channel has next to no gap in this calculation, and any that the real one has would lower the barrier for electrons."]}, "run_times": ["r²SCAN and HSE06 on the channel's crystal in our DFT code (8 atoms): 59 s on 16 vCPUs (AMD EPYC).", "melt, quench and vibrations of the glass with PET-MAD, 6 runs (108 atoms): 1,109 to 1,247 s each on 4 vCPUs (Intel Xeon).", "r²SCAN relaxation of the glass in our DFT code, 6 runs (108 atoms): 198 to 375 s each on 16 vCPUs (AMD EPYC, Intel Xeon).", "levels of the glass in our DFT code, once with HSE06 and twice with dielectric-dependent PBE0, 6 runs (108 atoms): 497 to 1,147 s each on 16 vCPUs (Intel Xeon).", "melt and quench of the insulator on the channel with PET-MAD, 10 runs (280 atoms): 749 to 1,735 s each on 16 vCPUs (AMD EPYC, Intel Xeon).", "r²SCAN relaxation of the stack in our DFT code, 10 runs (280 atoms): 552 to 1,532 s each on 16 vCPUs (AMD EPYC, Intel Xeon)."]}